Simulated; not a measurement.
{"formula": "MgFePd2", "space_group": "P4/mmm", "property": "optical response and colour of a metal", "method": {"name": "r²SCAN", "program": "dft", "known_error": "In our tests on 21 metals, its reflectance near 633 nm missed the measured one by 4 percentage points in the median, but by 19 to 28 in copper, TiN and AuAl₂, and in an earlier test by 38 in VN."}, "notes": ["The spectrum is that of independent particles, without local fields or spin–orbit coupling. The free electrons' damping isn't calculated, but taken as 0.1 eV. The transitions between bands are smeared by 0.1 eV, and their lifetimes, which would smooth peaks and dips, are left out.", "A reflectance is a flat surface's at normal incidence, and the colour is that of its mirror reflection in daylight. They and ε are means over polarisations. The film is free-standing and has that mean ε, and the sunlight is AM1.5G. The sphere is far smaller than the wavelength, and a value for a range is a mean over photon energy. The dip is the lowest clear local minimum from 390 to 750 nm, and its place is only rough.", "These are the figures of the magnetic order that is given, and can change much with that order. The plasma energy and colour can be far off if the moments are false.", "The lowest plasmon is taken as the first energy at which ε₁ rises through zero with an ε₂ under 2, or under 5 if that zero is sharp.", "The remaining notes are on the crystal's structure and ground state.", "r²SCAN puts the magnetic metals Cr, Fe and Co too low in energy beside many of their compounds, so one that has been made can seem unstable, most of all where that element is among its competing phases.", "r²SCAN can give a metal moments that are too large, or that the real one lacks, and can choose the wrong order."], "caution": "The crystal's structure or ground state is in some doubt; see the notes after the results.", "values": {"unscreened_plasma_energy_of_free_electrons_eV": 4.3, "least_unscreened_plasma_energy_over_polarisations_eV": 4.15, "polarisation_of_plasmon_and_onset": "none, as they are those of the mean ε", "lowest_plasmon_eV": null, "interband_onset_eV": null, "reflectance_percent": {"450 nm": 53, "550 nm": 64, "633 nm": 67, "650 nm": 66}, "permittivity_at_633_nm": {"ε1": -11, "ε2": 22}, "dip_in_reflectance": {"wavelength_nm": 420, "reflectance_percent": 47}, "interband_ε2": {"0.5 eV": 60, "0.75 eV": 67, "1 eV": 50, "1.25 eV": 31, "1.5 eV": 26, "2 eV": 21, "3 eV": 11, "5 eV": 5.5}, "plasmonic_quality_−ε1/ε2_at_633_nm": 0.5, "colour_CIELAB": {"L*": 84, "a*": 0, "b*": 10, "C*": 10}, "sunlight_absorbed_by_an_opaque_piece_percent": 35, "daylight_through_a_10_nm_film_percent": 26, "width_of_hyperbolic_range_eV": 0.0, "absorption_of_a_small_sphere_in_water_um2_per_um3": {"400 to 700 nm": 20, "700 to 1350 nm": 4.2}, "mean_interband_ε2_from_800_to_2500_nm": 47}, "structure": {"cell": {"a": 2.965, "c": 6.784}, "sites": [["Mg", "1a", 0, 0, 0], ["Fe", "1b", 0, 0, 0.5], ["Pd", "2h", 0.5, 0.5, 0.2678]], "relaxed_in": "r²SCAN", "starting_structure": "a calculated one from the Alexandria database"}, "ground_state": {"method": "r²SCAN", "program": "dft", "energy_above_hull_meV_per_atom": 65, "magnetic_order": "antiferromagnetic", "kind_of_order_is_decided_in_this_method": false}, "notes_on_the_results": {"notes": ["The free electrons' plasma energy is 4.30 eV (4.1 across c and 4.6 along c). The mean ε₁ first rises through zero at 8.43 eV, but with an ε₂ of 2.1 that is too damped to count as a plasmon. With such a loss a zero counts only if its width is under a fifth of its energy, and this one's width is 4.60 eV. The mean ε has no plasmon up to 24 eV.", "Up to 8 eV, the mean ε₂ of the transitions between bands has a local peak of 71 at 0.7 eV. It is already over 1 at 0.3 eV, the lowest energy that is looked at, so no onset is given.", "At 633 nm, depending on the polarisation, it reflects 64% across c and 74% along c, a contrast of 10 points.", "The absorption of a small sphere of it in water has no strong, clear peak between 0.5 and 5 eV, but rises to 96 μm² per μm³ by 5 eV. The sphere's plasmon needs ε₁ near −3.5 and a small ε₂.", "From 0.62 eV to 0.87 eV, ε₁ is negative for one polarisation and positive for another, and that is the widest of several such stretches. But to count as hyperbolic it has to be larger in size than ε₂ in both, and no such range is 0.05 eV wide. Within that stretch it comes nearest at 0.69 eV, where ε is 4.1 + 52i across c and −39 + 125i along c.", "The remaining notes are on the crystal's structure and ground state.", "The magnetic order is undecided, since the lowest states are too close to rank with confidence."]}, "run_times": {"this_property": ["r²SCAN single point with independent-particle optics (8 atoms, 1,936 k-points, 484-point k-mesh for the optics, 131 bands, k·p interpolation between the k-points, spin-polarised): 39 s on 16 vCPUs (AMD EPYC)."]}}